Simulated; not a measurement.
{"formula": "SrFeP2O7", "space_group": "P2_1/c", "property": "electronic permittivity and Born charges", "method": {"name": "HSE06 perturbation theory, with the ions held, on the structure from r²SCAN+U (U = 2.5 eV on Fe), in its magnetic order", "program": "dft", "known_error": "In our tests of HSE06 on 15 magnetic insulators, beside four in which it gave no value or didn't finish, the electronic permittivity was typically 6% from the measured one, and no crystal's mean error was much over 10%, except in two compounds of Eu, whose values were 20 and 51% too high."}, "notes": ["The indices and the reflectance, at normal incidence, hold well below the gap and above the vibrations, and the polarisability is by Clausius and Mossotti's relation. A single permittivity is a mean over directions, and the single index and the reflectance follow from the mean electronic permittivity. The principal indices are listed lowest first, and the birefringence is their spread.", "Tensors have x along a and y in the plane of a and b, and a Born tensor is that of the atom at its site's listed position, with a row for each direction of the field. An element's sites are numbered in the structure's order.", "The structure's stability wasn't tested in HSE06.", "The remaining notes are on the crystal's structure and ground state.", "In our tests on oxides, the gap in r²SCAN with a U missed measured ones by 0.5 eV on average, and was about as often too wide as too narrow.", "r²SCAN+U can choose the wrong magnetic order, or give one to a crystal that really has none."], "structure": {"cell": {"a": 5.378, "b": 8.264, "c": 13.79, "beta": 112.6}, "sites": [["Sr", "4e", 0.0644, 0.161, 0.2782], ["Fe", "4e", 0.4262, 0.1498, 0.6055], ["P", "4e", 0.2056, 0.6995, 0.0188], ["P", "4e", 0.4129, 0.5366, 0.6644], ["O", "4e", 0.0615, 0.1687, 0.4703], ["O", "4e", 0.1985, 0.6839, 0.9078], ["O", "4e", 0.2819, 0.6197, 0.7318], ["O", "4e", 0.2857, 0.0602, 0.7943], ["O", "4e", 0.2865, 0.6144, 0.5489], ["O", "4e", 0.3266, 0.1397, 0.151], ["O", "4e", 0.4322, 0.5976, 0.0977]], "relaxed_in": "r²SCAN+U (U = 2.5 eV on Fe)", "starting_structure": "a measured one from the Crystallography Open Database"}, "values": {"electronic_permittivity": 2.72, "refractive_index": 1.65, "principal_refractive_indices": [1.644, 1.646, 1.653], "birefringence": 0.009, "reflectance_below_the_gap": 0.06, "electronic_polarisability_Å3_per_formula_unit": 12.3, "electronic_permittivity_tensor": [[2.7, 0, 0], [0, 2.73, 0], [0, 0, 2.71]], "born_charges_e": [{"site": "Sr", "mean": 2.58, "tensor": [[2.75, 0, -0.04], [-0.09, 2.5, -0.01], [-0.01, -0.09, 2.49]]}, {"site": "Fe", "mean": 2.34, "tensor": [[2.16, -0.1, 0.31], [-0.28, 2.59, 0.16], [0.07, 0.26, 2.27]]}, {"site": "P1", "mean": 3.56, "tensor": [[3.61, 0, -0.28], [-0.13, 3.61, -0.2], [0.25, 0.61, 3.47]]}, {"site": "P2", "mean": 3.58, "tensor": [[3.23, 0.02, 0.06], [0.15, 3.92, -0.52], [0.01, 0.1, 3.58]]}, {"site": "O1", "mean": -1.68, "tensor": [[-2.34, 0.25, -0.03], [0.2, -1.14, -0.05], [-0.29, 0.12, -1.56]]}, {"site": "O2", "mean": -1.7, "tensor": [[-1.82, 0.1, 0.45], [0.15, -1.14, 0.04], [0.49, -0.02, -2.13]]}, {"site": "O3", "mean": -1.73, "tensor": [[-1.7, 0.31, 0.32], [0.28, -1.61, -0.18], [0.36, -0.26, -1.87]]}, {"site": "O4", "mean": -1.69, "tensor": [[-2.14, 0.1, -0.37], [0.04, -1.57, -0.07], [-0.4, 0.05, -1.34]]}, {"site": "O5", "mean": -1.77, "tensor": [[-0.93, 0.19, -0.1], [0.2, -2.34, 1.0], [-0.16, 1.05, -2.05]]}, {"site": "O6", "mean": -1.76, "tensor": [[-1.31, 0.12, 0.07], [0.12, -2.76, 0.3], [0.12, 0.42, -1.21]]}, {"site": "O7", "mean": -1.74, "tensor": [[-1.52, 0.28, -0.39], [0.35, -2.05, 0.48], [-0.45, 0.29, -1.64]]}]}, "ground_state": {"method": "r²SCAN+U", "program": "dft", "energy_above_hull_meV_per_atom": 0, "magnetic_order": "antiferromagnetic"}, "run_times": {"this_property": ["HSE06 single point (44 atoms, 6 k-points, spin-polarised): 10 min on 16 vCPUs (AMD EPYC).", "HSE06 DFPT permittivity and Born charges with their ground state (44 atoms, 6 k-points, spin-polarised): 35 min on 32 vCPUs (AMD EPYC).", "Together these used 21 vCPU-hours."]}}